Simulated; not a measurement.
{"formula": "Zr2NbAu", "space_group": "P4/mmm", "property": "electric field gradients and quadrupole couplings", "method": {"name": "r²SCAN", "program": "dft", "known_error": "These runs use's own PAW data, which differ from the ground state's."}, "notes": ["The gradients are for atoms at rest. Vzz is the tensor's principal value of largest size. A coupling is the size of eQVzz/h, for the isotope's tabulated quadrupole moment Q (Stone, IAEA, INDC(NDS)-0833, 2021).", "Spin–orbit coupling is left out, which can move the gradients at and beside Au. In our tests it moved some heavy elements' by next to nothing, and Bi's in Bi₂Se₃ by over half."], "caution": "Some of these results are doubtful; see the notes after them.", "structure": {"cell": {"a": 3.45, "c": 6.71}, "sites": [["Zr", "2g", 0, 0, 0.244], ["Nb", "1c", 0.5, 0.5, 0], ["Au", "1d", 0.5, 0.5, 0.5]], "relaxed_in": "r²SCAN", "starting_structure": "a calculated one from the Alexandria database"}, "values": {"sites": {"Zr": {"Vzz_1e21_V_per_m2": 4.03, "asymmetry": 0.0, "isotope": "91Zr", "quadrupole_coupling_size_MHz": 17.2, "highest_NQR_line_MHz": 5.15}, "Nb": {"Vzz_1e21_V_per_m2": 9.75, "asymmetry": 0.0, "isotope": "93Nb", "quadrupole_coupling_size_MHz": 75.5, "highest_NQR_line_MHz": 12.6}, "Au": {"Vzz_1e21_V_per_m2": -26.9, "asymmetry": 0.0, "Vzz_axis": "along c", "isotope": "197Au", "quadrupole_coupling_size_MHz": 355, "highest_NQR_line_MHz": 178}}}, "ground_state": {"method": "r²SCAN", "program": "dft", "energy_above_hull_meV_per_atom": 40, "magnetic_order": "none"}, "notes_on_the_results": {"notes": ["By Löwdin's projections in the DFT code, Au's d orbitals hold 9.55 electrons, and dxy + dx²−y² − (dxz + dyz)/2 − dz² is +0.03, with z along the axis of Vzz. These counts move charge from anions to cations, so they compare only between sites with like neighbours, and to about 0.03 electron. A positive imbalance makes Vzz more positive, but uneven p orbitals, which aren't counted, often outweigh it.", "The gradient at Au is less sure than the known error says. Those of linear gold(I) were 11 to 38% too small, and those of square-planar gold(III) up to 1.9 mm/s off, most of all where the measured one is near zero.", "At Zr and Nb, a coarser mesh of k-points may change the gradient by up to a quarter, or by 0.04 × 10²¹ V/m² where it is small."]}, "run_times": {"this_property": ["r²SCAN single point with electric field gradients (4 atoms, 12,288 k-points): 2.6 min on 4 vCPUs (Intel Xeon).", "r²SCAN single point with electric field gradients on a coarser k-mesh as a check (4 atoms, 5,054 k-points): 53 s on 4 vCPUs (Intel Xeon).", "r²SCAN single point (4 atoms, 2,700 k-points): 18 s on 4 vCPUs (AMD EPYC).", "Together these used 15 vCPU-minutes."]}}